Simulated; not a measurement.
{"formula": "BiAlO3", "space_group": "P4mm", "property": "elastic stiffness", "method": {"name": "r²SCAN, from the stresses under small strains with the atoms relaxed, at 0 K", "program": "dft", "known_error": "In our tests of r²SCAN on semiconductors and insulators without moments, the bulk modulus was typically 6% from the measured one (167 crystals), and the shear modulus 4%, mostly too high (57)."}, "notes": ["The values leave out spin–orbit coupling.", "The remaining notes are on the crystal's structure and ground state.", "With spin–orbit coupling a gap in r²SCAN is usually too narrow, so it needn't be nearer the real one than the gap without."], "caution": "Some of these results are doubtful; see the notes after them.", "structure": {"cell": {"a": 3.624, "c": 4.497}, "sites": [["Bi", "1a", 0, 0, 0], ["Al", "1b", 0.5, 0.5, 0.4384], ["O", "1b", 0.5, 0.5, 0.8315], ["O", "2c", 0.5, 0, 0.3231]], "relaxed_in": "r²SCAN", "starting_structure": "a calculated one from the Open Quantum Materials Database"}, "values": {"bulk_modulus_GPa": null, "shear_modulus_GPa": null, "young_modulus_GPa": null, "poisson_ratio": null, "elastically_stable": null, "elastic_constants_GPa": null, "density_g_per_cm3": 7.98}, "measured": ["Measured on BiAlO3 (perovskite, R3c): density 8.201 g/cm³ (from unit-cell volume)."], "ground_state": {"method": "r²SCAN", "program": "dft", "energy_above_hull_meV_per_atom": 54, "magnetic_order": "none"}, "notes_on_the_results": {"notes": ["Two cells with opposite strains lie on average 0.91 meV per atom lower than they would if their stress were linear in the strain, so the stresses give no reliable elastic constants. That happens where the structure is a shallow saddle at 0 K, so that a small strain of either sign tips its atoms off their places.", "A linear fit to the stresses all the same gives, in GPa, C₁₁ = 286, C₁₂ = 140, C₁₃ = 80.0, C₃₃ = 101, C₄₄ = −68.9, C₆₆ = 148 (atoms relaxed under strains of about 1%, x along a and y in the plane of a and b). By those the crystal would be mechanically unstable, but such a fit can't show that it is. These numbers may be far off, and don't count as results.", "The remaining notes are on the crystal's structure and ground state.", "Another structure of this formula, one built by analogy with a form of BiGaO₃, in space group Pcca, lies 8 meV per atom below the crystal.", "Without spin–orbit coupling, a wide gap in r²SCAN of an oxide of Bi is typically within about 10% of the measured edge of absorption."]}, "run_times": {"this_property": ["r²SCAN relaxation in a fixed cell for the elastic constants, 5 runs (5 atoms, 288 k-points): from 7 s (1 step) to 26 s (6 steps) on 4 vCPUs (AMD EPYC), summing to 89 s."]}}